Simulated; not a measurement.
{"series": "Permittivity and gap: anatase TiO₂ with 1 M for Ti and 1 O vacancy in 12 formula units, in the lowest arrangement found, stress-free", "what_changes": "M", "about": "These values are gathered from the members' own records, and the series may have further members that aren't given here. A pair of members is compared in the methods that have both. The methods disagree on it if two put it in opposite orders, each by more than any stated margin, and it's otherwise too close to tell if one is within that margin. Signs are counted likewise. A percentage is null where the mean size is within the margin. Agreement between methods doesn't show that they're right.", "quantities": [{"quantity": "1000 over the mean static permittivity", "methods_and_checks": ["DFT in VASP at 0 K, in small ordered cells, from structures that the learned potential PET-MAD proposed. Each functional has its own relaxations. A ferroelectric cell's permittivity is that of one frozen domain. So a dopant or strain that makes it more polar can lower it here, and yet raise it at room temperature, by bringing the Curie point nearer. No such permittivity has a check against measurements. Of the checks against measurements that bear on such cells, r²SCAN+rVV10 passed 1 and missed 3, as the members' records say. It missed the check of changes with doping and alloying. A doped cell is one arrangement in one shape of cell, either of which can decide the sign of a change."], "members": [{"member": "Ba", "note": "By formal charges, its ions' shifts give a polarisation in µC/cm² of 14.9 in r²SCAN+rVV10, 14.2 in PBEsol and 15.7 in the LDA. Its own record lists a doubt.", "r²SCAN+rVV10": 26.3, "PBEsol": 25.3, "LDA": 28.2}, {"member": "Be", "note": "By formal charges, its ions' shifts give a polarisation in µC/cm² of 8.4 in r²SCAN+rVV10, 9 in PBEsol and 8.2 in the LDA.", "r²SCAN+rVV10": 29.0, "PBEsol": 26.4, "LDA": 31.7}, {"member": "Ca", "note": "By formal charges, its ions' shifts give a polarisation in µC/cm² of 1.8 in r²SCAN+rVV10, 1.8 in PBEsol and 2 in the LDA.", "r²SCAN+rVV10": 25.6, "PBEsol": 23.4, "LDA": 29.6}, {"member": "Mg", "note": "Its own record lists a doubt.", "r²SCAN+rVV10": 28.4, "PBEsol": 26.2, "LDA": 30.7}, {"member": "Pb", "note": "By formal charges, its ions' shifts give a polarisation in µC/cm² of 11.9 in r²SCAN+rVV10, 11.8 in PBEsol and 12.5 in the LDA. Its own record lists a doubt.", "r²SCAN+rVV10": 28.1, "PBEsol": 26.3, "LDA": 29.9}, {"member": "Sr", "note": "By formal charges, its ions' shifts give a polarisation in µC/cm² of 12.7 in r²SCAN+rVV10, 12.1 in PBEsol and 13.6 in the LDA. Its own record lists a doubt.", "r²SCAN+rVV10": 28.3, "PBEsol": 26.9, "LDA": 30.2}, {"member": "Zn", "note": "Its own record lists a doubt.", "r²SCAN+rVV10": 26.9, "PBEsol": 24.6, "LDA": 29.3}], "agreement": {"margin": 0.4, "all methods": {"on_each_member's_sign": {"agree": 7, "disagree": 0}, "on_each_pair's_order": {"agree": 11, "disagree": 4, "too_close_to_tell": 6}}, "PBEsol against r²SCAN+rVV10": {"on_each_member's_sign": {"agree": 7, "disagree": 0}, "on_each_pair's_order": {"agree": 14, "disagree": 2, "too_close_to_tell": 5}, "mean_difference": -1.93, "mean_absolute_difference_as_percent_of_the_mean_size": 7.0, "mean_absolute_difference_in_changes_between_members_as_percent_of_their_mean_size": 44.3}, "LDA against r²SCAN+rVV10": {"on_each_member's_sign": {"agree": 7, "disagree": 0}, "on_each_pair's_order": {"agree": 15, "disagree": 1, "too_close_to_tell": 5}, "mean_difference": 2.43, "mean_absolute_difference_as_percent_of_the_mean_size": 8.8, "mean_absolute_difference_in_changes_between_members_as_percent_of_their_mean_size": 55.1}}}, {"quantity": "the permittivity between fields of ±1 MV/cm along the most polarisable axis", "methods_and_checks": ["DFT in VASP at 0 K, in small ordered cells, from structures that the learned potential PET-MAD proposed. Each functional has its own relaxations. Of the checks against measurements that bear on such cells, r²SCAN+rVV10 passed none and missed 1, as the members' records say. A doped cell is one arrangement in one shape of cell, either of which can decide the sign of a change."], "members": [{"member": "Ba", "note": "Its own record lists a doubt.", "r²SCAN+rVV10": 44.5, "PBEsol": 45.9, "LDA": 40.7}, {"member": "Be", "r²SCAN+rVV10": 43.9, "PBEsol": 48.1, "LDA": 38.1}, {"member": "Ca", "r²SCAN+rVV10": 54.5, "PBEsol": 59.9, "LDA": 44.4}, {"member": "Mg", "note": "Its own record lists a doubt.", "r²SCAN+rVV10": 41.8, "PBEsol": 45.2, "LDA": 38.6}, {"member": "Pb", "note": "Its own record lists a doubt.", "r²SCAN+rVV10": 44.0, "PBEsol": 46.5, "LDA": 39.6}, {"member": "Sr", "note": "Its own record lists a doubt.", "r²SCAN+rVV10": 42.4, "PBEsol": 44.4, "LDA": 38.0}, {"member": "Zn", "note": "Its own record lists a doubt.", "r²SCAN+rVV10": 44.2, "PBEsol": 50.3, "LDA": 40.2}], "agreement": {"margin": 1.3, "all methods": {"on_each_member's_sign": {"agree": 7, "disagree": 0}, "on_each_pair's_order": {"agree": 10, "disagree": 2, "too_close_to_tell": 9}}, "PBEsol against r²SCAN+rVV10": {"on_each_member's_sign": {"agree": 7, "disagree": 0}, "on_each_pair's_order": {"agree": 12, "disagree": 0, "too_close_to_tell": 9}, "mean_difference": 3.57, "mean_absolute_difference_as_percent_of_the_mean_size": 7.9, "mean_absolute_difference_in_changes_between_members_as_percent_of_their_mean_size": 53.1}, "LDA against r²SCAN+rVV10": {"on_each_member's_sign": {"agree": 7, "disagree": 0}, "on_each_pair's_order": {"agree": 11, "disagree": 0, "too_close_to_tell": 10}, "mean_difference": -5.1, "mean_absolute_difference_as_percent_of_the_mean_size": 11.3, "mean_absolute_difference_in_changes_between_members_as_percent_of_their_mean_size": 58.9}}}, {"quantity": "the gap, in eV", "methods_and_checks": ["DFT in VASP at 0 K, in small ordered cells, from structures that the learned potential PET-MAD proposed. Each functional has its own relaxations, but for the hybrids and any G₀W₀, which are on the r²SCAN+rVV10 structures. Of the checks against measurements that bear on such cells, HSE06 passed 1 and missed none, as the members' records say. A doped cell is one arrangement in one shape of cell, either of which can decide the sign of a change."], "members": [{"member": "Ba", "note": "Its own record lists a doubt.", "r²SCAN+rVV10": 3.01, "PBEsol": 2.65, "LDA": 2.64, "HSE06": 4.21, "dielectric-dependent hybrid": 4.18}, {"member": "Be", "r²SCAN+rVV10": 2.99, "PBEsol": 2.57, "LDA": 2.58, "HSE06": 4.17, "dielectric-dependent hybrid": 4.14}, {"member": "Ca", "r²SCAN+rVV10": 3.03, "PBEsol": 2.64, "LDA": 2.66, "HSE06": 4.19, "dielectric-dependent hybrid": 4.16}, {"member": "Mg", "note": "Its own record lists a doubt.", "r²SCAN+rVV10": 3.0, "PBEsol": 2.59, "LDA": 2.59, "HSE06": 4.16, "dielectric-dependent hybrid": 4.15}, {"member": "Pb", "note": "Its own record lists a doubt.", "r²SCAN+rVV10": 2.95, "PBEsol": 2.57, "LDA": 2.57, "HSE06": 4.05, "dielectric-dependent hybrid": 4.02}, {"member": "Sr", "note": "Its own record lists a doubt.", "r²SCAN+rVV10": 3.05, "PBEsol": 2.67, "LDA": 2.66, "HSE06": 4.26, "dielectric-dependent hybrid": 4.23}, {"member": "Zn", "note": "Its own record lists a doubt.", "r²SCAN+rVV10": 2.87, "PBEsol": 2.46, "LDA": 2.44, "HSE06": 4.08, "dielectric-dependent hybrid": 4.02}], "agreement": {"margin": 0.02, "all methods": {"on_each_member's_sign": {"agree": 7, "disagree": 0}, "on_each_pair's_order": {"agree": 10, "disagree": 1, "too_close_to_tell": 10}}, "PBEsol against r²SCAN+rVV10": {"on_each_member's_sign": {"agree": 7, "disagree": 0}, "on_each_pair's_order": {"agree": 13, "disagree": 0, "too_close_to_tell": 8}, "mean_difference": -0.393, "mean_absolute_difference_as_percent_of_the_mean_size": 13.2, "mean_absolute_difference_in_changes_between_members_as_percent_of_their_mean_size": 37.5}, "LDA against r²SCAN+rVV10": {"on_each_member's_sign": {"agree": 7, "disagree": 0}, "on_each_pair's_order": {"agree": 13, "disagree": 0, "too_close_to_tell": 8}, "mean_difference": -0.394, "mean_absolute_difference_as_percent_of_the_mean_size": 13.2, "mean_absolute_difference_in_changes_between_members_as_percent_of_their_mean_size": 40.3}, "HSE06 against r²SCAN+rVV10": {"on_each_member's_sign": {"agree": 7, "disagree": 0}, "on_each_pair's_order": {"agree": 14, "disagree": 1, "too_close_to_tell": 6}, "mean_difference": 1.17, "mean_absolute_difference_as_percent_of_the_mean_size": 39.3, "mean_absolute_difference_in_changes_between_members_as_percent_of_their_mean_size": 65.3}, "dielectric-dependent hybrid against r²SCAN+rVV10": {"on_each_member's_sign": {"agree": 7, "disagree": 0}, "on_each_pair's_order": {"agree": 13, "disagree": 0, "too_close_to_tell": 8}, "mean_difference": 1.14, "mean_absolute_difference_as_percent_of_the_mean_size": 38.3, "mean_absolute_difference_in_changes_between_members_as_percent_of_their_mean_size": 56.9}}}]}